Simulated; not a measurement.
{"material": "amorphous SiO₂/largely crystalline HfO₂ with an oxide layer of 75% Al and 25% Ga", "family": "dipole layers between amorphous silica and largely crystalline hafnia", "design": {"dopant": "Ga", "codopant": "Al", "share": 75}, "added_cations_1e14_per_cm2": {"Al": 5.44, "Ga": 1.81}, "method": "Learned potentials made this structure. NEP89 quenched the two films, and PET-MAD relaxed them, and then, with every mass set to 25 u, melted the middle of the stack at 5000 K, held it at 3200 K for 4.5 ps, cooled it to 1400 K in 9 ps and then to 100 K, and relaxed it. r²SCAN at 500 eV (PAW, Γ point, dipole correction) then relaxed it for up to 12 steps, towards 0.12 eV/Å. Atoms tagged 0 stayed where the potentials put them, and those tagged 2 moved as one body. The undoped stacks' and crystalline oxides' values were calculated beforehand in the DFT code, with the same PAW files. A threshold shift is the vacuum step of a blank, which is the same stack with a layer of HfO₂, less this stack's.", "check_against_measurements": "This method missed its check: for six elements, differences between mean shifts were 0.32 V off, where 0.25 was allowed and predicting no change gives 0.44. That supports a large change's direction, and not its size. The other quantities are unchecked. Measured with Al alone, in other stacks: +40 mV for each 10¹⁴/cm² (Suarez-Segovia et al., IEEE Electron Device Letters), and +0.12 V for 0.56 nm of its oxide (Zheng et al., IEEE Transactions on Electron Devices, 2022). No measured shift was compared for Ga.", "limits": "There is no silicon channel, gate metal or fixed charge, and the layer was put at the interface by hand. The potentials have no explicit long-range electrostatics. PET-MAD's energies favour large dipoles more than r²SCAN's do, so it probably exaggerates differences between layers. The slab's free faces can set its gap. The melt's height is fixed by an assumed volume for each oxide, which the added thickness mostly repeats.", "note": "This is one small glass. Its step scatters from glass to glass by 0.6 to 1.2 V, depending on the layer, so only the mean of many is a prediction. A state's shares are as the DFT code divides it among the atoms, and another division would give other shares.", "zero_of_the_shifts": "The blank only adds HfO₂ to HfO₂, which should shift nothing, yet its vacuum step lies 0.26 ± 0.05 V from that of the stack with no layer, for an unknown cause. So the zero of these shifts is unsure by about that much, and those from the blank were mostly more negative than the measured ones.", "threshold_shift_of_all_cells_V": {"mean": 0.193, "standard_error": 0.076, "cells": 128, "mean_from_the_stack_with_no_layer": 0.458}, "r2SCAN": {"vacuum_step_hafnia_less_silica_eV": -2.107, "slab_gap_eV": 4.432, "highest_filled_state_shares": {"O": 0.95, "Si": 0.03, "Hf": 0.02, "Al": 0.0, "Ga": 0.0}, "lowest_empty_state_shares": {"O": 0.4, "Si": 0.0, "Hf": 0.58, "Al": 0.0, "Ga": 0.01}, "threshold_shift_V": 0.462, "largest_force_left_eV_per_angstrom": 0.087, "dopants": {"Al": {"effective_coordination_number": 4.28, "oxygen_bond_angstrom": 1.803, "share_of_its_oxygens_on_Si": 0.05, "share_of_its_oxygens_on_Hf": 0.9}, "Ga": {"effective_coordination_number": 3.93, "oxygen_bond_angstrom": 1.835, "share_of_its_oxygens_on_Si": 0.29, "share_of_its_oxygens_on_Hf": 0.71}}, "Si_O_Si_bridges": 45, "oxygens_on_one_Si": 6, "O_O_bonds": 0}, "structure_from_the_learned_potentials": {"cell_angstrom": [10.5, 10.5, 29.0], "elements": "O O O O O O Si Si Si O O O Si O Si Si Si Si O O O O O Si O O O Si O O Si O O O Si O O O Si O O Si O O O O O Si Si O Si O O O O O Si O O Si O Si O Si Si Si O O Si O O O O Hf Hf O Hf Hf O O Hf O O O Hf O O O O O O O Hf O Hf O O O O O Hf Hf O O O Hf Hf Hf O Hf O Hf O O O Hf O Hf O O O O O Hf O O O O O Hf O O Hf O Hf O O O Hf O O Hf Hf O Al Al O Al O O Al Al O Ga Al O O O O O O O Ga O", "tags": "11001100000011010001100001110101101101101100000100001011100001010101011112222112122221212122212121222122211211112112121221211112221211111111221211111111111111111111", "positions_angstrom": [[2.252, 2.588, 11.817], [3.696, 7.512, 10.81], [2.245, 6.961, 6.209], [9.739, 0.756, 5.423], [0.231, 1.325, 10.976], [7.391, 10.162, 10.074], [4.377, 3.445, 6.991], [8.325, 4.834, 6.771], [2.793, 5.748, 7.138], [3.972, 4.904, 6.359], [1.731, 2.239, 9.061], [9.006, 8.667, 5.75], [5.172, 10.208, 12.374], [4.495, 8.815, 12.847], [6.05, 4.673, 8.999], [7.833, 0.171, 11.558], [5.438, 9.182, 6.827], [8.047, 7.608, 6.548], [8.058, 1.578, 7.194], [3.652, 4.02, 13.409], [7.544, 7.495, 17.524], [2.16, 9.079, 7.96], [0.265, 2.458, 6.999], [9.608, 6.411, 8.782], [4.755, 3.789, 8.551], [7.013, 3.795, 9.947], [3.793, 4.924, 10.869], [0.288, 10.276, 11.443], [3.973, 8.956, 6.152], [10.432, 5.916, 12.611], [6.451, 1.424, 7.071], [7.673, 1.792, 11.604], [1.073, 3.906, 13.971], [10.213, 9.863, 7.63], [9.835, 5.018, 11.443], [0.356, 3.97, 10.682], [1.187, 9.284, 5.552], [5.642, 6.108, 9.588], [4.608, 4.68, 12.297], [9.506, 5.06, 7.884], [9.33, 6.058, 10.306], [2.326, 3.106, 13.352], [5.422, 9.258, 8.47], [1.712, 4.614, 7.61], [3.032, 2.526, 6.877], [6.487, 8.022, 6.421], [5.645, 2.652, 6.359], [4.044, 6.251, 9.885], [9.346, 2.083, 6.333], [3.34, 6.514, 8.45], [2.411, 8.58, 6.424], [6.914, 4.845, 7.618], [6.77, 10.062, 12.618], [8.411, 7.38, 8.157], [0.61, 9.404, 10.119], [9.26, 10.048, 11.945], [1.171, 2.567, 10.591], [0.404, 7.352, 8.553], [8.251, 6.157, 5.834], [1.647, 2.975, 7.632], [6.047, 0.08, 6.268], [3.9, 7.393, 12.421], [5.942, 1.275, 8.604], [7.3, 3.357, 11.471], [10.173, 9.781, 6.009], [5.891, 10.417, 9.493], [8.738, 3.546, 5.85], [4.913, 0.032, 10.791], [0.667, 8.96, 8.574], [5.936, 3.767, 12.251], [1.33, 9.976, 12.641], [4.569, 0.8, 13.373], [2.296, 0.708, 16.639], [2.005, 4.562, 22.045], [9.002, 4.555, 22.051], [0.253, 0.42, 21.753], [0.258, 7.145, 23.146], [7.27, 8.29, 19.436], [3.705, 9.344, 17.844], [7.256, 5.671, 21.766], [5.211, 0.371, 18.265], [7.256, 0.422, 21.76], [5.507, 6.001, 23.577], [0.237, 3.142, 21.562], [3.754, 1.892, 23.146], [4.948, 6.2, 12.785], [2.003, 0.752, 23.563], [1.996, 9.497, 19.872], [5.502, 3.19, 23.53], [2.082, 6.967, 19.194], [2.013, 8.445, 23.509], [3.772, 8.394, 21.558], [0.249, 1.893, 23.145], [8.663, 1.784, 19.402], [3.763, 7.147, 23.145], [0.312, 7.985, 14.694], [9.008, 8.442, 23.523], [9.655, 5.157, 15.739], [2.009, 6.005, 23.569], [1.996, 3.192, 23.512], [5.508, 9.807, 22.041], [0.288, 8.08, 19.367], [9.004, 0.747, 23.571], [3.757, 0.422, 21.751], [5.513, 8.443, 23.521], [7.336, 3.336, 19.327], [3.835, 0.473, 15.176], [5.508, 4.556, 22.054], [0.296, 5.152, 18.53], [3.88, 3.056, 19.502], [3.942, 4.394, 17.985], [9.345, 0.418, 18.147], [5.499, 0.747, 23.569], [8.924, 4.435, 20.013], [9.169, 9.566, 19.709], [7.252, 1.893, 23.153], [5.474, 4.393, 19.975], [9.004, 9.806, 22.044], [3.05, 9.047, 15.19], [9.011, 6.0, 23.575], [3.762, 3.143, 21.565], [5.635, 8.902, 15.928], [3.76, 5.669, 21.761], [0.603, 5.814, 14.475], [5.781, 2.038, 19.139], [0.556, 9.576, 17.788], [3.387, 1.208, 18.958], [8.995, 3.19, 23.529], [7.25, 3.14, 21.568], [2.006, 9.811, 22.038], [5.584, 7.038, 19.538], [0.254, 5.668, 21.76], [3.773, 8.092, 19.456], [2.033, 3.892, 19.861], [0.081, 3.279, 19.374], [6.927, 4.957, 18.025], [1.271, 3.541, 16.877], [8.817, 9.698, 16.291], [2.158, 5.401, 17.668], [5.426, 9.541, 19.922], [0.252, 8.392, 21.56], [7.26, 7.147, 23.152], [8.892, 5.796, 17.99], [7.262, 8.391, 21.563], [5.316, 5.59, 18.452], [9.971, 3.527, 16.335], [2.021, 6.102, 15.888], [7.23, 8.97, 16.595], [2.434, 1.92, 14.508], [4.143, 6.82, 17.517], [4.1, 8.221, 16.419], [1.996, 0.182, 18.366], [8.562, 4.19, 12.027], [1.774, 8.692, 13.821], [1.377, 1.995, 15.985], [0.606, 1.387, 18.733], [8.972, 3.57, 17.754], [2.485, 7.137, 13.172], [5.14, 1.103, 16.438], [10.256, 7.283, 17.491], [7.135, 10.028, 18.092], [10.12, 1.803, 15.995], [10.305, 8.638, 16.285], [8.932, 7.043, 19.664]]}, "structure_after_r2SCAN": {"cell_angstrom": [10.5, 10.5, 29.0], "elements": "O O O O O O Si Si Si O O O Si O Si Si Si Si O O O O O Si O O O Si O O Si O O O Si O O O Si O O Si O O O O O Si Si O Si O O O O O Si O O Si O Si O Si Si Si O O Si O O O O Hf Hf O Hf Hf O O Hf O O O Hf O O O O O O O Hf O Hf O O O O O Hf Hf O O O Hf Hf Hf O Hf O Hf O O O Hf O Hf O O O O O Hf O O O O O Hf O O Hf O Hf O O O Hf O O Hf Hf O Al Al O Al O O Al Al O Ga Al O O O O O O O Ga O", "tags": "11001100000011010001100001110101101101101100000100001011100001010101011112222112122221212122212121222122211211112112121221211112221211111111221211111111111111111111", "positions_angstrom": [[2.158, 2.669, 11.792], [3.669, 7.535, 10.794], [2.245, 6.961, 6.209], [9.739, 0.756, 5.423], [0.129, 1.395, 10.904], [7.35, 10.179, 10.117], [4.377, 3.445, 6.991], [8.325, 4.834, 6.771], [2.793, 5.748, 7.138], [3.972, 4.904, 6.359], [1.731, 2.239, 9.061], [9.006, 8.667, 5.75], [5.088, 10.27, 12.371], [4.391, 8.884, 12.839], [6.05, 4.673, 8.999], [7.764, 0.21, 11.598], [5.438, 9.182, 6.827], [8.047, 7.608, 6.548], [8.058, 1.578, 7.194], [3.628, 4.048, 13.397], [7.334, 7.732, 17.395], [2.16, 9.079, 7.96], [0.265, 2.458, 6.999], [9.608, 6.411, 8.782], [4.755, 3.789, 8.551], [6.999, 3.806, 9.968], [3.791, 4.955, 10.877], [0.208, 10.356, 11.394], [3.973, 8.956, 6.152], [10.398, 6.028, 12.506], [6.451, 1.424, 7.071], [7.59, 1.828, 11.656], [1.035, 4.105, 13.916], [10.213, 9.863, 7.63], [9.794, 5.058, 11.4], [0.314, 4.035, 10.61], [1.187, 9.284, 5.552], [5.642, 6.112, 9.59], [4.589, 4.746, 12.313], [9.506, 5.06, 7.884], [9.226, 6.071, 10.28], [2.244, 3.236, 13.301], [5.422, 9.258, 8.47], [1.712, 4.614, 7.61], [3.032, 2.526, 6.877], [6.487, 8.022, 6.421], [5.645, 2.652, 6.359], [4.046, 6.271, 9.881], [9.346, 2.083, 6.333], [3.34, 6.514, 8.45], [2.411, 8.58, 6.424], [6.914, 4.845, 7.618], [6.683, 10.117, 12.654], [8.411, 7.38, 8.157], [0.545, 9.437, 10.107], [9.208, 10.115, 11.974], [1.108, 2.616, 10.549], [0.404, 7.352, 8.553], [8.251, 6.157, 5.834], [1.647, 2.975, 7.632], [6.047, 0.08, 6.268], [3.813, 7.457, 12.41], [5.942, 1.275, 8.604], [7.281, 3.4, 11.499], [10.173, 9.781, 6.009], [5.868, 10.425, 9.494], [8.738, 3.546, 5.85], [4.871, 0.06, 10.778], [0.667, 8.96, 8.574], [5.948, 3.883, 12.295], [1.295, 10.122, 12.566], [4.447, 0.88, 13.328], [2.106, 0.909, 16.576], [1.792, 4.779, 21.932], [8.789, 4.773, 21.938], [0.04, 0.638, 21.64], [0.045, 7.363, 23.033], [7.071, 8.513, 19.313], [3.536, 9.562, 17.744], [7.043, 5.888, 21.653], [5.011, 0.614, 18.18], [7.043, 0.639, 21.647], [5.294, 6.219, 23.464], [0.024, 3.36, 21.449], [3.541, 2.11, 23.033], [4.852, 6.274, 12.824], [1.79, 0.97, 23.45], [1.788, 9.731, 19.762], [5.289, 3.407, 23.418], [1.875, 7.204, 19.098], [1.8, 8.663, 23.396], [3.559, 8.612, 21.445], [0.036, 2.111, 23.032], [8.424, 2.013, 19.208], [3.55, 7.365, 23.033], [0.159, 8.164, 14.576], [8.796, 8.66, 23.41], [9.51, 5.367, 15.604], [1.796, 6.223, 23.456], [1.784, 3.409, 23.399], [5.295, 10.024, 21.929], [0.07, 8.302, 19.244], [8.792, 0.965, 23.458], [3.544, 0.639, 21.638], [5.3, 8.661, 23.408], [7.128, 3.579, 19.2], [3.662, 0.626, 15.119], [5.295, 4.774, 21.941], [0.075, 5.4, 18.429], [3.674, 3.282, 19.396], [3.744, 4.617, 17.888], [9.144, 0.635, 18.003], [5.286, 0.964, 23.456], [8.717, 4.64, 19.908], [8.961, 9.791, 19.587], [7.039, 2.111, 23.04], [5.262, 4.637, 19.867], [8.791, 10.024, 21.931], [2.85, 9.207, 15.14], [8.798, 6.217, 23.462], [3.549, 3.36, 21.452], [5.428, 9.143, 15.808], [3.547, 5.887, 21.648], [0.495, 6.005, 14.385], [5.562, 2.289, 19.039], [0.362, 9.797, 17.676], [3.177, 1.433, 18.88], [8.782, 3.408, 23.416], [7.037, 3.358, 21.455], [1.793, 10.029, 21.925], [5.393, 7.266, 19.446], [0.041, 5.885, 21.647], [3.581, 8.317, 19.353], [1.822, 4.137, 19.735], [-0.13, 3.511, 19.244], [6.716, 5.202, 17.913], [1.064, 3.737, 16.824], [8.632, 9.913, 16.168], [1.954, 5.618, 17.612], [5.225, 9.773, 19.819], [0.039, 8.61, 21.447], [7.047, 7.365, 23.04], [8.683, 6.032, 17.835], [7.049, 8.609, 21.45], [5.113, 5.819, 18.352], [9.776, 3.74, 16.22], [1.861, 6.327, 15.839], [7.032, 9.207, 16.465], [2.275, 2.051, 14.446], [3.957, 7.042, 17.454], [3.928, 8.42, 16.341], [1.782, 0.417, 18.288], [8.576, 4.195, 12.041], [1.67, 8.822, 13.731], [1.201, 2.197, 15.904], [0.388, 1.602, 18.645], [8.767, 3.835, 17.623], [2.377, 7.234, 13.137], [4.936, 1.347, 16.362], [10.048, 7.524, 17.364], [6.924, 10.251, 17.963], [9.943, 2.019, 15.897], [10.138, 8.868, 16.147], [8.715, 7.261, 19.538]]}, "run_times": ["melt and quench of 2 cells with the learned potential PET-MAD, 64 runs (164 atoms): 2,020 to 6,448 s each on 4 vCPUs (AMD EPYC, Intel Xeon).", "r²SCAN relaxation, 128 runs (164 atoms): 102 to 666 s each on 16 vCPUs (AMD EPYC, Intel Xeon).", "HSE06 single point, 4 runs (164 atoms): 408 to 1,128 s each on 16 vCPUs (AMD EPYC, Intel Xeon)."]}